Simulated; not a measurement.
{"formula": "K2BaTa2O7", "space_group": "I4/mmm", "property": "lattice thermal conductivity", "of": {"temperature_K": 300}, "method": {"name": "the phonons' Boltzmann equation with three-phonon, four-phonon and isotope scattering, and wave-like tunnelling between branches, on forces from r²SCAN", "program": "The DFT code, phono3py 4.13 and FourPhonon 1.3, with our own scripts for the force constants", "known_error": "In our test of r²SCAN near 300 K on 44 crystals that are bonded in three dimensions, it lay typically 13% above single crystals' measured values and 50% above polycrystals', and one in ten was off by a factor of 2."}, "notes": ["The crystal is taken as perfectly ordered, and any mixing of its elements on one kind of site, as in a solid solution, would usually lower the conductivity, and greatly if their masses differ widely.", "The conductivity is a mean over directions, for the perfect lattice as it is at 0 K, whether or not that survives to this temperature.", "The force constants were fitted to the forces in 76 randomly displaced supercells, with Born charges found by perturbation theory with r²SCAN.", "The strongest bonds set the cubic forces' share, which says little of a loosely held atom.", "The carriers' medians are weighted by the heat that each mode carries, and that of the free path needn't be the product of the other two. These medians follow whichever modes still carry the heat, so more scattering can raise them.", "The carriers' speed along a direction is only its part that way, and the figures that name no direction are of the mean.", "Branches are counted from the lowest at each wavevector.", "The phonons' mesh has 726 wavevectors, and a listed mode's share of the heat is that of all its equivalent wavevectors together. The modes nearest Γ also stand for the longer waves that the mesh misses, so their shares, and those of the lowest frequencies, depend on the mesh.", "Tunnelling between branches is in the conductivity, and is left out of the shares of the heat and of the medians.", "An element's sites are numbered in the order in which the structure lists them.", "Wavevectors q are in the reciprocal axes of the conventional cell.", "The values leave out spin–orbit coupling.", "The remaining notes are on the crystal's structure and ground state.", "The gap in r²SCAN is typically 20 to 30% too narrow, by our tests."], "values": {"conductivity_W_per_m_K": 5.9, "conductivity_by_axis_W_per_m_K": {"a": 7.5, "b": 7.5, "c": 2.8}, "isotopically_pure_conductivity_W_per_m_K": 6.0, "conductivity_in_100_nm_grains_W_per_m_K": 4.5, "conductivity_by_axis_within_one_100_nm_grain_W_per_m_K": {"a": 6.0, "b": 6.0, "c": 1.4}, "frequency_below_which_heat_is_carried_in_100_nm_grains_cm-1": {"50%": 108, "90%": 345}, "percent_of_heat_by_the_lowest_three_branches_in_100_nm_grains": 41, "lattice_thermal_diffusivity_mm2_per_s": 2.6, "isochoric_heat_capacity_MJ_per_m3_K": 2.3, "heat_carriers": {"median_free_path_nm": 14, "median_speed_km_per_s": 2.6, "median_lifetime_ps": 5.3, "percent_of_heat_capacity_that_carries_half_the_heat": 2.4}, "heat_carriers_along_the_best_direction": {"median_speed_km_per_s": 2.3, "median_lifetime_ps": 4.7, "percent_of_heat_capacity_that_carries_half_the_heat": 2.1}, "heat_carriers_along_the_worst_direction": {"median_speed_km_per_s": 2.3, "median_lifetime_ps": 150, "percent_of_heat_capacity_that_carries_half_the_heat": 0.03}, "frequency_below_which_heat_is_carried_cm-1": {"50%": 83, "90%": 297}, "percent_of_heat_by_frequency_cm-1": {"0 to 50": 30, "50 to 100": 28, "100 to 150": 16, "150 to 200": 9, "200 to 250": 5, "250 to 300": 4, "300 to 350": 3, "350 to 400": 3, "over 400": 4}, "percent_of_heat_by_branch": {"1": 20, "2": 19, "3": 15, "4": 5, "5": 4, "6": 2, "7 to 36": 35}, "modes_that_carry_the_most_heat": [{"branch": 3, "at": "q = (1/11, 0, 1/3)", "equivalent_wavevectors": 8, "frequency_cm-1": 51, "speed_km_per_s": 5.6, "lifetime_ps": 16, "percent_of_heat": 4.0}, {"branch": 1, "at": "q = (0, 0, 1/3)", "equivalent_wavevectors": 2, "frequency_cm-1": 12, "speed_km_per_s": 2.3, "lifetime_ps": 490, "percent_of_heat": 3.5}, {"branch": 2, "at": "q = (0, 0, 1/3)", "equivalent_wavevectors": 2, "frequency_cm-1": 12, "speed_km_per_s": 2.3, "lifetime_ps": 490, "percent_of_heat": 3.5}, {"branch": 1, "at": "q = (1/11, 0, 0)", "equivalent_wavevectors": 4, "frequency_cm-1": 19, "speed_km_per_s": 3.0, "lifetime_ps": 73, "percent_of_heat": 3.3}, {"branch": 3, "at": "q = (1/11, 0, 0)", "equivalent_wavevectors": 4, "frequency_cm-1": 49, "speed_km_per_s": 6.1, "lifetime_ps": 17, "percent_of_heat": 3.2}, {"branch": 2, "at": "q = (1/11, 0, 1/3)", "equivalent_wavevectors": 8, "frequency_cm-1": 29, "speed_km_per_s": 3.0, "lifetime_ps": 26, "percent_of_heat": 1.9}, {"branch": 2, "at": "q = (1/11, 0, 0)", "equivalent_wavevectors": 4, "frequency_cm-1": 26, "speed_km_per_s": 3.2, "lifetime_ps": 28, "percent_of_heat": 1.4}, {"branch": 3, "at": "q = (1/11, 0, 2/3)", "equivalent_wavevectors": 8, "frequency_cm-1": 53, "speed_km_per_s": 4.1, "lifetime_ps": 14, "percent_of_heat": 1.3}], "heat_capacity_weighted_anharmonic_linewidth_percent_of_frequency": 2.0, "cubic_forces_at_classical_thermal_displacements_percent_of_harmonic": 15, "four_phonon_percent_of_heat_carrying_phonons_scattering": 11, "tunnelling_percent_of_conductivity": 6}, "structure": {"cell": {"a": 4.011, "c": 21.963}, "sites": [["K", "4e", 0, 0, 0.1932], ["Ba", "2a", 0, 0, 0], ["Ta", "4e", 0, 0, 0.401], ["O", "2b", 0, 0, 0.5], ["O", "4e", 0, 0, 0.3171], ["O", "8g", 0, 0.5, 0.0916]], "relaxed_in": "r²SCAN", "starting_structure": "a calculated one, made by putting other elements into a structure from the Materials Project or the Crystallography Open Database and relaxing it with the learned potential PET-OMat"}, "ground_state": {"method": "r²SCAN", "program": "dft", "energy_above_hull_meV_per_atom": 0, "magnetic_order": "none"}, "notes_on_the_results": {"notes": ["The conductivity would be 14% higher without four-phonon scattering, and 2% lower in the relaxation-time approximation.", "Our own correction for the longest sound waves, which phono3py's mesh samples poorly, gives 9% of the conductivity.", "The grains' walls are taken to scatter every phonon. The conductivity in grains includes 0.36 W/(m K) of tunnelling, which was calculated again with the walls' scattering added to the modes' widths. The values by axis within one grain include tunnelling.", "Tunnelling isn't calculated again for the mean values without four-phonon scattering and with one isotope of each element, but is held at 0.35 W/(m K).", "By the fitted force constants, the lowest optical mode at Γ is 70 cm⁻¹, moving the atoms mostly perpendicular to c, with 81% of its kinetic energy on Ta and 14% on K; and the lowest mode of the waves that double the cell, at the zone-boundary point q = (0, 0, 1), is 26 cm⁻¹, moving the atoms mostly perpendicular to c, with 54% of its kinetic energy on Ta, 23% on Ba and 16% on O (10% on O3). Under 40 cm⁻¹ the fit can be off by tens of cm⁻¹, and can hide a weak instability. A mode can be low because its atoms are heavy, so these shares needn't show which atom is held most loosely.", "A separate calculation of its harmonic spectrum, by frozen waves, found no imaginary mode at its own wavevectors."]}, "run_times": {"this_property": ["Drawing of randomly displaced supercells: 1 s on 4 vCPUs (Intel Xeon).", "r²SCAN single point, 38 runs: from 11 s (48 atoms, 6 k-points) to 50 s (36 atoms, 12 k-points) on 4 vCPUs, summing to 17 min.", "r²SCAN single point, 42 runs: from 5 s (48 atoms, 12 k-points) to 30 s (60 atoms, 10 k-points) on 16 vCPUs, summing to 7.2 min.", "r²SCAN DFPT permittivity and Born charges with their ground state (12 atoms, 100 k-points, further k-points of its own for the field's response): 13 s on 16 vCPUs (AMD EPYC).", "phono3py and FourPhonon, phonon Boltzmann transport with three-phonon scattering and randomly sampled four-phonon processes, after a fit of force constants to given forces (12 atoms, 726 three-phonon q-points): 5.2 min on 16 vCPUs (AMD EPYC).", "Together these used 4.5 vCPU-hours."]}}